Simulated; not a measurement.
{"formula": "Sc2HfIr5B2", "space_group": "P4/mbm", "property": "plasma frequency and Fermi velocity", "method": {"name": "r²SCAN", "program": "The DFT code and BoltzTraP2 26.3.1", "known_error": "In our tests on 28 metals, its plasma frequencies missed the measured ones by 13% in the median and were mostly too high, most of all in the magnets Fe and FeSn, at 1.7 and 2.6 times the measured."}, "notes": ["BoltzTraP2 interpolated the bands from 524 irreducible k-points. The sums over the Fermi surface are at 300 K, without spin–orbit coupling. The plasma frequency is Drude's, unscreened. All electrons are taken to have one mean free path λ, which isn't calculated. Correlations that make electrons heavier are left out."], "caution": "Some of these results are doubtful; see the notes after them.", "structure": {"cell": {"a": 9.46, "c": 3.174}, "sites": [["Sc", "4g", 0.1756, 0.6756, 0], ["Hf", "2a", 0, 0, 0], ["Ir", "2c", 0, 0.5, 0.5], ["Ir", "8j", 0.0715, 0.2228, 0.5], ["B", "4g", 0.3803, 0.8803, 0]], "relaxed_in": "r²SCAN", "starting_structure": "a calculated one from the Alexandria database"}, "values": {"plasma_frequency_eV": 3.63, "rms_fermi_velocity_1e5_m_per_s": 6.05, "resistivity_times_mean_free_path_1e-16_ohm_m2": 23.7, "lowest_plasma_frequency_eV": 0.92, "highest_plasma_frequency_eV": 6.15, "resistivity_times_mean_free_path_along_best_axis_1e-16_ohm_m2": 8.4, "resistivity_times_mean_free_path_along_worst_axis_1e-16_ohm_m2": 272}, "ground_state": {"method": "r²SCAN", "program": "dft", "energy_above_hull_meV_per_atom": 14, "magnetic_order": "none"}, "notes_on_the_results": {"notes": ["The plasma frequency is 0.92 eV in the ab plane and 6.15 along c, with a root mean square of 3.63. On their own k-mesh, these sums have 0.20 states per eV and atom at the Fermi level.", "The resistivity times λ is 272 × 10⁻¹⁶ Ω m² in the ab plane and 8.40 along c, with a harmonic mean of 23.7.", "Its free electrons move almost only along one direction. Such a metal often opens a gap by a Peierls distortion, which needs a larger cell or less symmetry than the relaxation allows."]}, "run_times": {"this_property": ["r²SCAN single point with band energies, 7 runs (20 atoms, 144 k-points): from 13 s (bands at 42 k-points) to 29 s (bands at 524 k-points) on 16 vCPUs, summing to 2.6 min.", "BoltzTraP2, band interpolation and Boltzmann transport, 4 runs (20 atoms, 12 bands): from 3 s (210 irreducible k-points) to 6 s (524 irreducible k-points) on 4 vCPUs (Intel Xeon), summing to 17 s.", "Together these used 42 vCPU-minutes."]}}